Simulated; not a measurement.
{"formula": "HoPtAs", "space_group": "P6_3/mmc", "property": "electron–phonon coupling and superconductivity", "method": {"name": "Harmonic phonons and their coupling to the electrons by linear response in r²SCAN, without spin–orbit coupling, and then the isotropic Eliashberg equations, with an assumed μ* of 0.13, the conventional value (arXiv:cond-mat/9604124), which we take at the phonons' root mean square energy", "program": "our DFT code", "known_error": "In our tests on 39 superconductors it gave 0.3 to 5.5 times the measured transition temperature, and typically 1.3 times, on 20 its λ was typically 1.5 times the value inferred from experiment, and a few metals that hardly superconduct, or don't, got transitions of up to 12 K, but no crystal in those tests has 4f moments."}, "notes": ["The mesh of phonons stands for a supercell 13 Å wide. The electrons' smearing of 0.4 eV, with which the phonons were calculated, can hide a weak charge-density wave. For the sums over the Fermi surface, the phonons and their coupling were interpolated onto a much denser mesh.", "The 4f moments of Ho, which would break the pairs and could remove any transition, are left out. Spin–orbit coupling is left out, which may matter with Pt.", "A transition temperature of zero means that none was found down to 0.1 K.", "The remaining notes are on the crystal's structure and ground state.", "Ho is calculated as trivalent, with its 4f electrons held in the core, so their moment and levels are left out. Its PAW file is pslibrary's, regenerated with an added f projector that was set by agreement with VASP.", "The ground state's values with spin–orbit coupling are our DFT code's without it, plus the changes that VASP finds in r²SCAN, since our DFT code can't add it with our PAW files that hold 4f electrons in the core."], "caution": "Some of these results are doubtful; see the notes after them.", "structure": {"cell": {"a": 4.257, "c": 15.139}, "sites": [["Ho", "2a", 0, 0, 0], ["Ho", "2b", 0, 0, 0.25], ["Pt", "4f", "1/3", "2/3", 0.1362], ["As", "4f", "1/3", "2/3", 0.6159]], "relaxed_in": "r²SCAN", "starting_structure": "a calculated one from the Materials Project"}, "values": {"electron_phonon_coupling_lambda": 0.34, "lambda_by_the_element_that_moves": {"Ho": 0.12, "Pt": 0.16, "As": 0.06}, "three_lowest_branches_share_of_lambda_percent": 34, "most_strongly_coupled_share_of_the_zone_that_gives_half_of_lambda_percent": 42, "superconducting_temperature_without_4f_moments_K": 0.0, "superconducting_temperature_at_other_mu_star_without_4f_moments_K": {"0.10": 0.14, "0.16": 0}, "superconducting_temperature_anisotropic_without_4f_moments_K": 0.0, "sommerfeld_coefficient_with_phonon_enhancement_mJ_per_K2_per_mol_of_formula_units": 2.0, "states_of_both_spins_at_fermi_level_per_eV_per_atom": 0.21, "plasma_energy_eV": 3.1, "root_mean_square_fermi_speed_1e6_m_per_s": 0.59, "coupling_weighted_logarithmic_mean_phonon_energy_meV": 8.6, "coupling_weighted_root_mean_square_phonon_energy_meV": 12, "lambda_times_mean_square_phonon_energy_meV2": 48, "phonon_energy_below_which_half_of_lambda_lies_meV": 9.4, "highest_phonon_energy_meV": 31}, "ground_state": {"method": "r²SCAN", "program": "our DFT code", "energy_above_hull_meV_per_atom": 0, "magnetic_order_without_4f_moments": "none"}, "notes_on_the_results": {"notes": ["With an eighth of the points on the mesh for the Fermi surface, λ comes out 6% higher. That is usually mostly the coarser mesh's own error, and no error bar. The full mesh's density of states is within 3% of the converged one. The phonons' own mesh wasn't refined. The phonons were calculated directly at none of the wavevectors that would double the primitive cell, so an instability there could be missed.", "The remaining notes are on the crystal's structure and ground state.", "Learned potentials relaxed some other structures of this formula and put them higher, and DFT didn't calculate them, so one may still be lower."]}, "run_times": {"this_property": ["Our DFT code, r²SCAN single point, 2 runs (12 atoms): 10 s (54 k-points) and 21 s (576 k-points) on 4 vCPUs (AMD EPYC).", "Our DFT code, r²SCAN relaxation (12 atoms, 243 k-points, 2 steps): 10 s on 16 vCPUs (AMD EPYC).", "Our DFT code, r²SCAN DFPT electron–phonon coupling with its ground state, Boltzmann resistivity and Eliashberg equations (12 atoms, 243 k-points, 9-point q-mesh, 4,608-point fine k- and q-mesh): 65 min on 60 vCPUs (Intel Xeon).", "Together these used 65 vCPU-hours."]}}